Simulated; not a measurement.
{"formula": "HfZrIn2", "space_group": "Cmmm", "property": "optical response and colour of a metal", "method": {"name": "r²SCAN", "program": "dft", "known_error": "In our tests on 21 metals, its reflectance near 633 nm missed the measured one by 4 percentage points in the median, but by 19 to 28 in copper, TiN and AuAl₂, and in an earlier test by 38 in VN."}, "notes": ["The spectrum is that of independent particles, without local fields or spin–orbit coupling. The free electrons' damping isn't calculated, but taken as 0.1 eV. The transitions between bands are smeared by 0.1 eV, and their lifetimes, which would smooth peaks and dips, are left out.", "A reflectance is a flat surface's at normal incidence, and the colour is that of its mirror reflection in daylight. They and ε are means over polarisations. The film is free-standing and has that mean ε, and the sunlight is AM1.5G. The sphere is far smaller than the wavelength, and a value for a range is a mean over photon energy.", "The lowest plasmon is taken as the first energy at which ε₁ rises through zero with an ε₂ under 2, or under 5 if that zero is sharp. The strongest peak of energy loss can lie far higher. Over 8 eV ε₁ often grazes zero, so the plasmon can be many eV wide, and another zero could have counted. Its energy hasn't been tested against measurement."], "structure": {"cell": {"a": 6.243, "b": 8.874, "c": 3.124}, "sites": [["Hf", "2a", 0, 0, 0], ["Zr", "2b", 0.5, 0, 0], ["In", "4f", 0.25, 0.25, 0.5]], "relaxed_in": "r²SCAN", "starting_structure": "a calculated one from the Alexandria database"}, "values": {"unscreened_plasma_energy_of_free_electrons_eV": 5.04, "least_unscreened_plasma_energy_over_polarisations_eV": 4.12, "polarisation_of_plasmon_and_onset": "along a", "lowest_plasmon_eV": 14.18, "interband_onset_eV": null, "reflectance_percent": {"450 nm": 45, "550 nm": 46, "633 nm": 48, "650 nm": 48}, "permittivity_at_633_nm": {"ε1": 3.3, "ε2": 17}, "interband_ε2": {"0.5 eV": 24, "0.75 eV": 17, "1 eV": 12, "1.25 eV": 16, "1.5 eV": 19, "2 eV": 17, "3 eV": 16, "5 eV": 12}, "colour_CIELAB": {"L*": 74, "a*": 1, "b*": 2, "C*": 2}, "sunlight_absorbed_by_an_opaque_piece_percent": 47, "daylight_through_a_10_nm_film_percent": 28, "width_of_hyperbolic_range_eV": 0.0, "absorption_of_a_small_sphere_in_water_um2_per_um3": {"400 to 700 nm": 14, "700 to 1350 nm": 6.8}, "mean_interband_ε2_from_800_to_2500_nm": 17}, "ground_state": {"method": "r²SCAN", "program": "dft", "energy_above_hull_meV_per_atom": 3, "magnetic_order": "none"}, "notes_on_the_results": {"notes": ["The free electrons' plasma energy is 5.04 eV (5.5 along a, 4.1 along b and 5.4 along c). The plasmon is given for light polarised along a, where the crystal conducts best. That polarisation's ε₁ first rises through zero at 1.29 eV, but with an ε₂ of 16 that is too damped to count as a plasmon. The lowest zero that is sharp, or has little loss, is the plasmon at 14.18 eV.", "Up to 8 eV, the mean ε₂ of the transitions between bands has a local peak of 20 at 1.5 eV. For light polarised along a, the ε₂ of the transitions between bands is already over 1 at 0.3 eV, the lowest energy that is looked at, so no onset is given. A clear window, in which it stays under 1 just above the plasmon, is looked for only where the plasmon lies under 5 eV.", "The absorption of a small sphere of it in water has no strong, clear peak between 0.5 and 5 eV, but rises to 42 μm² per μm³ by 5 eV. The sphere's plasmon needs ε₁ near −3.5 and a small ε₂.", "From 3.47 eV to 5.30 eV, ε₁ is negative for one polarisation and positive for another, and that is the widest of several such stretches. But to count as hyperbolic it has to be larger in size than ε₂ in both, and no such range is 0.05 eV wide. Within that stretch it comes nearest at 4.87 eV, where ε is −3.3 + 13i along a, 2.8 + 10i along b and −3.5 + 13i along c."]}, "run_times": {"this_property": ["r²SCAN single point with independent-particle optics (4 atoms, 704 k-points, 176-point k-mesh for the optics, 69 bands, k·p interpolation between the k-points): 49 s on 4 vCPUs (Intel Xeon)."]}}